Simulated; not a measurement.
{"formula": "Bi2PdAuO6", "space_group": "P2_1/c", "property": "refractive index and optical absorption", "method": {"name": "r²SCAN by independent particles, moved to HSE06's gap, without excitons, local fields, phonons or spin–orbit coupling", "program": "dft", "known_error": "We have no test on magnets, and in our tests on 54 other crystals with direct gaps over 1.2 eV, it missed the refractive index measured below the gap by 3% on average."}, "notes": ["Spin–orbit coupling, which is left out, may change the gap and this spectrum.", "The onsets share the error of HSE06's gap. In our one test on a magnet of a 4d or 5d metal HSE06's gap was about 2 eV wider than the measured one, and in 44 magnetic insulators of 3d metals it missed by 0.7 eV on average.", "The remaining notes are on the crystal's structure and ground state.", "r²SCAN can choose the wrong magnetic order, or give one to a crystal that really has none."], "caution": "Some of these results are doubtful; see the notes after them.", "values": {"refractive_index_at_long_wavelengths": 3.04, "electronic_permittivity": 9.24, "refractive_index_at_589_nm": 3.09, "refractive_index_at_589_nm_by_polarisation": {"along b": 2.94, "nearly perpendicular to the bc plane": 3.02, "at 3° from c": 3.3}, "birefringence_at_long_wavelengths": 0.661, "birefringence_at_589_nm": 0.36, "abbe_number": null, "onset_of_direct_absorption_at_1_per_μm_eV": 1.43, "onset_above_band_gap_eV": 0.07, "onset_of_direct_absorption_at_10_per_μm_eV": 1.65, "direct_absorption_at_589_nm_per_μm": 20, "efficiency_of_an_ideal_solar_cell_0.5_μm_thick_by_direct_absorption_percent": 31.1}, "structure": {"cell": {"a": 5.528, "b": 5.502, "c": 10.871, "beta": 119.91}, "sites": [["Bi", "4e", 0.2894, 0.0419, 0.7886], ["Pd", "2a", 0, 0, 0], ["Au", "2d", 0.5, 0, 0.5], ["O", "4e", 0.0866, 0.1044, 0.1946], ["O", "4e", 0.3273, 0.7065, 0.0924], ["O", "4e", 0.3228, 0.1798, -0.0035]], "relaxed_in": "r²SCAN", "starting_structure": "a calculated one from the Alexandria database"}, "ground_state": {"method": "r²SCAN", "program": "dft", "energy_above_hull_meV_per_atom": 114, "magnetic_order": "antiferromagnetic"}, "notes_on_the_results": {"notes": ["Every transition is moved up by 0.94 eV, which makes the least direct gap 1.38 eV, as in HSE06. The band gap in HSE06 is 1.36 eV, and without phonons nothing is absorbed between the two.", "The transition across r²SCAN's least direct gap is forbidden or nearly so: its Kane energy 2|p|²/m is under 0.01 eV. The first transition at that point whose mean Kane energy is 1 eV or more lies 3.01 eV higher.", "The polarisations' onsets lie close together: their spread, from where one reaches 1 per μm to where all do, is 0.04 eV.", "Up to 8 eV, the mean ε₂, smoothed by 0.1 eV, has peaks of 8.8 at 1.8 eV, 6.7 at 3.4 eV and 7.2 at 5.5 eV.", "Light of 589 nm lies above the direct gap, so the index there is the real part of a complex one, which we haven't tested and which can change fast with the wavelength. The mean index rises by 0.0521 from 656 to 486 nm, for an Abbe number of 39.9, which doesn't count, since the crystal absorbs at or near those wavelengths.", "Sunlight (AM1.5G) offers 34.3 mA/cm² above the band gap of 1.36 eV, of which a film 500 nm thick on a mirror, with no reflection at its front, absorbs 31.8. With only the radiative loss of a perfect absorber with that gap, a film's efficiency would be 31.1%. That is as uncertain as the absorption near the edge.", "The shift exceeds the gap that it corrects, so the strength of the absorption near the edge is uncertain. Where that absorption is strong, the index is uncertain too, even at long wavelengths. In a magnet one shift for all transitions is crude, and those within an ion's own shell, which colour many such crystals, are missing. With Bi, spin–orbit coupling could lower the edge by anything from almost nothing to about 1.2 eV, and no value from this spectrum is corrected for that. If p, d or f levels of Bi and Au form a band edge, spin–orbit coupling mixes them, which can brighten a weak or forbidden transition, though not one that parity forbids.", "HSE06 can hold up moments and open a false gap in a compound of a 4d or 5d metal that is really a metal, as many ruthenates and molybdates are.", "The remaining notes are on the crystal's structure and ground state.", "The ground state's band edges weren't searched for again with spin–orbit coupling, so its gap with that may be too wide.", "Without a U, the gap in r²SCAN of a compound with moments on an open d shell can be several times too narrow."]}, "run_times": {"this_property": ["HSE06 single point with band energies (40 atoms, 18 k-points, bands at 6 k-points, spin-polarised): 2.2 min on 32 vCPUs (AMD EPYC).", "r²SCAN single point with independent-particle optics (40 atoms, 189 k-points, 348 bands, k·p interpolation between the k-points, spin-polarised): 13 min on 16 vCPUs (AMD EPYC).", "r²SCAN single point with independent-particle optics (40 atoms, 189 k-points, 1 k-point for the optics, 66 empty bands, spin-polarised): 3.8 min on 16 vCPUs (AMD EPYC).", "Together these used 5.5 vCPU-hours."]}}